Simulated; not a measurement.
{"material": "Pt₃Si on β-Ga₂O₃(100)", "family": "contacts to zinc oxide and gallium oxide", "design": {"semiconductor": "beta-Ga2O3", "face": "(100)", "contact": "Pt3Si"}, "name": "Pt₃Si on β-Ga₂O₃(100)", "semiconductor": "beta-Ga2O3", "semiconductor_face": "(100)", "contact": "Pt3Si", "contact_structure": "cementite type", "contact_space_group": "Pnma", "spin": "none, so any magnetic order is left out", "terminating_element": null, "segregated_element": null, "method": "Periodic cells of alternating semiconductor and contact, each with two interfaces and its own orientation of the contact, which takes the strain. The learned potential PET-MAD chose each cell's endings and arrangement. The DFT code then relaxed all but the semiconductor's middle in r²SCAN (PAW, 480 eV). A barrier joins r²SCAN's Fermi level to the bulk's HSE06 band edges through the electrostatic potential in that middle. It and the interface energy are means of the cell's two interfaces. The interface energy is against the bulk semiconductor and the strained contact, whose strain energy is the learned potential's, at the chemical potentials given, which are in the middle of any range that is left free, and against the pure element for any added atoms. That with no reservoir has each cell at the potentials that favour it least, of those that the two crystals allow. A relaxation has settled once its forces are under 0.12 eV/Å and the next step promises under 0.03 eV, or once they are under 0.35 eV/Å and two steps have gained under 0.03 eV.", "check_against_measurements": {"summary": "This method failed its comparison with measurements on such contacts. Against published electron barriers of 28 contacts on ZnO and β-Ga₂O₃, it was 0.57 eV off (root mean square), and 0.28 eV too low on average. The difference between two contacts was 0.75 eV off, which is worse than the 0.25 eV of predicting none, as it makes barriers vary with the metal far more than measured ones do. Compounds and interface energies are unchecked. That comparison came before the search was made to favour stoichiometric faces, and a rerun of most of its cases was still worse than predicting none. The calculated gaps of ZnO and β-Ga₂O₃ are only 2.50 and 4.19 eV, against a measured 3.35 (as quoted in Allen's thesis, University of Canterbury, 2008) and 4.88 (as quoted by Mock et al., Physical Review B 96, 245205, 2017), so hole barriers are probably too low. So these values are this method's, and aren't known to be a real contact's.", "properties": {}}, "notes": ["every interface is clean and at 0 K; the search lets the outer 3 to 4 Å of each crystal mix, which for a reactive metal can take up most or all of the contact, as that may be only 11 Å thick", "the search is short and can miss the lowest arrangement, and the barriers have no image lowering or band bending", "the k-mesh is shifted to leave out the zone's centre, so states at a band's very edge aren't sampled; a negative barrier means that the Fermi level lies in the band, and its size is rough", "in choosing the cells, any more or less O than a stoichiometric face has was priced at whichever end of the semiconductor's range of chemical potentials favours it least"], "caution": "Some of these results are doubtful; see the notes after them.", "electron_barrier_eV": 0.81, "hole_barrier_eV": 3.38, "hse06_band_gap_eV": 4.19, "interface_energy_J_per_m2": 1.31, "interface_energy_with_no_reservoir_J_per_m2": 1.77, "values_are": "means over the cells", "cells_without_a_result": 0, "barrier_standard_error_eV": 0.19, "barrier_standard_error_is": "from the 0.27 eV by which such a contact's cells usually scatter", "chemical_potentials_against_the_elements_eV": {"Ga": -2.61, "O": -1.74, "Pt": -0.36, "Si": -1.07}, "cells": [{"contact_face": "(110)", "contact_strains_percent": [4.8, -3.6], "area_angstrom2": 52.9, "formula": "Ga48O72Pt34Si15", "electron_barrier_eV": 0.71, "hole_barrier_eV": 3.48, "interface_energy_J_per_m2": 1.23, "k_mesh": [6, 4, 1], "largest_force_eV_per_angstrom": 0.043, "relaxation_settled": true, "thickest_mixed_layer_angstrom": 0.0, "contact_atoms": 49, "contact_atoms_over_3.6_angstrom_from_the_semiconductors": 32, "structure_from_the_learned_potential": {"lattice_angstrom": [[0.0, 5.808, 0.0], [-9.115, 0.0, 0.0], [2.59, 2.616, 38.987]], "species": ["Si", "Si", "Pt", "Pt", "Pt", "Si", "Pt", "Pt", "Pt", "Pt", "Pt", "Pt", "Pt", "Si", "Si", "Si", "Ga", "O", "O", "O", "O", "O", "Ga", "Ga", "O", "Ga", "Ga", "Ga", "O", "O", "O", "O", "O", "O", "Ga", "Ga", "Ga", "Ga", "Ga", "Ga", "O", "O", "O", "O", "O", "O", "O", "O", "O", "O", "O", "O", "Ga", "Ga", "Ga", "Ga", "Ga", "Ga", "O", "O", "O", "O", "O", "O", "Ga", "Ga", "Ga", "Ga", "Ga", "Ga", "O", "O", "O", "O", "O", "O", "O", "O", "O", "O", "O", "O", "Ga", "Ga", "Ga", "Ga", "Ga", "Ga", "O", "O", "O", "O", "O", "O", "Ga", "Ga", "Ga", "Ga", "Ga", "Ga", "O", "O", "O", "O", "O", "O", "O", "O", "O", "O", "O", "O", "Ga", "Ga", "Ga", "Ga", "Ga", "Ga", "O", "O", "O", "O", "O", "O", "Ga", "Ga", "Ga", "O", "O", "O", "O", "Ga", "Ga", "O", "Ga", "O", "Si", "Si", "Pt", "Pt", "Pt", "Pt", "Pt", "Pt", "Si", "Si", "Pt", "Pt", "Pt", "Pt", "Si", "Pt", "Pt", "Si", "Pt", "Pt", "Pt", "Pt", "Si", "Pt", "Pt", "Si", "Pt", "Pt", "Pt", "Pt", "Si", "Pt", "Pt"], "cartesian_positions_angstrom": [[-6.699, 0.97, -16.509], [-5.466, 4.007, -16.062], [-8.886, 1.824, -16.282], [-1.64, 3.962, -16.118], [-7.746, 4.53, -16.229], [-1.711, 0.516, -15.989], [-4.572, 1.862, -15.96], [-6.019, 0.057, -14.253], [-3.182, -0.014, -14.2], [-9.092, 3.256, -13.949], [-9.088, 0.28, -13.888], [-6.082, 3.006, -13.818], [-3.029, 2.978, -13.765], [-4.566, 1.412, -12.902], [-7.503, 4.652, -12.873], [-1.596, 4.672, -12.889], [-9.112, 1.882, -12.03], [-7.356, 4.579, -11.195], [-4.6, 1.366, -11.187], [-1.738, 4.578, -11.206], [-1.553, 1.667, -11.004], [-7.553, 1.669, -11.004], [-6.163, 2.989, -10.863], [-2.947, 2.997, -10.911], [-4.562, 4.063, -10.929], [-4.562, 5.662, -10.022], [-7.577, 0.169, -9.935], [-1.538, 0.164, -9.941], [-9.116, -0.006, -9.01], [-3.073, 0.061, -8.999], [-6.045, 0.057, -8.988], [-6.099, 2.891, -8.957], [-3.015, 2.893, -8.987], [0.006, 2.875, -8.898], [-4.548, 2.908, -7.916], [-7.643, 2.927, -7.872], [-1.474, 2.926, -7.892], [-0.003, 5.732, -7.019], [-6.071, 5.74, -7.016], [-3.042, 5.743, -7.02], [-4.554, 4.522, -7.044], [-1.538, 4.54, -7.005], [-7.58, 4.543, -6.991], [-4.554, 1.346, -6.907], [-1.539, 1.329, -6.897], [-7.577, 1.326, -6.89], [-3.051, 0.152, -5.056], [-0.002, 0.153, -5.055], [-6.06, 0.152, -5.055], [-3.038, 2.77, -4.931], [0.0, 2.77, -4.931], [-6.076, 2.77, -4.931], [-1.519, 1.561, -4.864], [-7.596, 1.561, -4.864], [-4.557, 1.561, -4.864], [-3.038, 4.38, -4.054], [0.0, 4.38, -4.054], [-6.076, 4.38, -4.054], [-1.519, 4.423, -3.02], [-7.596, 4.423, -3.02], [-4.557, 4.423, -3.02], [-1.519, 1.426, -2.931], [-7.596, 1.426, -2.931], [-4.557, 1.426, -2.931], [0.0, 1.469, -1.897], [-6.076, 1.469, -1.897], [-3.038, 1.469, -1.897], [-1.519, 4.288, -1.087], [-7.596, 4.288, -1.087], [-4.557, 4.288, -1.087], [0.0, 3.079, -1.02], [-6.076, 3.079, -1.02], [-3.038, 3.079, -1.02], [0.0, 5.69, -0.913], [-6.076, 5.69, -0.913], [-3.038, 5.69, -0.913], [-1.519, 4.504, 0.913], [-7.596, 4.504, 0.913], [-4.557, 4.504, 0.913], [-1.519, 1.308, 1.02], [-7.596, 1.308, 1.02], [-4.557, 1.308, 1.02], [0.0, 0.099, 1.087], [-6.076, 0.099, 1.087], [-3.038, 0.099, 1.087], [-1.519, 2.918, 1.897], [-7.596, 2.918, 1.897], [-4.557, 2.918, 1.897], [0.0, 2.961, 2.931], [-6.076, 2.961, 2.931], [-3.038, 2.961, 2.931], [0.0, 5.772, 3.02], [-6.076, 5.772, 3.02], [-3.038, 5.772, 3.02], [-7.596, 0.006, 4.054], [-4.557, 0.006, 4.054], [-1.519, 0.006, 4.054], [0.0, 2.826, 4.864], [-6.076, 2.826, 4.864], [-3.038, 2.826, 4.864], [-7.596, 1.616, 4.931], [-4.557, 1.616, 4.931], [-1.519, 1.616, 4.931], [-7.598, 4.238, 5.064], [-4.555, 4.232, 5.053], [-1.518, 4.237, 5.067], [-9.106, 3.058, 6.907], [-6.072, 3.049, 6.899], [-3.048, 3.042, 6.91], [-6.074, 5.681, 6.986], [-3.043, 5.667, 6.999], [-9.111, 5.699, 7.027], [-4.564, 4.461, 7.001], [-1.507, 4.473, 7.017], [-7.6, 4.477, 7.021], [-3.034, 1.457, 7.89], [-6.085, 1.471, 7.886], [-9.104, 1.495, 7.936], [-1.512, 4.375, 8.956], [-4.576, 4.308, 8.95], [-1.534, 1.516, 8.966], [-7.581, 4.405, 8.971], [-7.567, 1.53, 8.987], [-4.566, 1.413, 8.972], [-3.037, 4.216, 9.896], [-6.08, 4.319, 9.963], [-9.109, 4.517, 9.978], [-9.105, 0.299, 10.853], [-3.038, 2.704, 10.926], [-6.081, 2.758, 10.956], [-9.109, 2.968, 10.963], [-1.395, 1.662, 10.942], [-4.578, 1.574, 10.893], [-3.116, 5.726, 11.014], [-7.707, 1.647, 10.983], [-5.986, 5.79, 11.142], [-2.958, 5.78, 12.672], [-6.123, 5.665, 12.879], [-1.304, 1.212, 13.51], [-6.4, 3.426, 13.462], [-4.522, 1.428, 13.678], [-7.786, 1.222, 13.599], [-8.967, 4.496, 14.042], [-3.987, 4.406, 14.15], [-1.88, 3.33, 14.334], [-7.432, 3.458, 15.566], [-1.745, 5.281, 15.941], [-0.322, 2.154, 15.917], [-7.586, 5.874, 16.077], [-3.334, 2.592, 16.122], [-3.941, 0.346, 15.981], [-5.411, 4.354, 16.581], [-7.114, 2.309, 17.672], [-0.138, 0.317, 17.684], [-2.073, 1.562, 18.291], [-4.792, 0.906, 18.163], [-0.277, 3.795, 18.128], [-3.052, 4.514, 18.248], [-5.067, 3.246, 18.681], [-7.037, 5.084, 18.793], [-8.777, 1.346, 19.768], [-1.659, 3.411, 19.96], [-3.697, 2.183, 20.521], [-6.516, 2.726, 20.514], [-2.044, 5.736, 20.57], [-4.693, 4.99, 20.49], [-6.777, 0.382, 20.93], [-8.76, 4.39, 21.05], [-1.216, 2.134, 21.944]]}, "structure_relaxed_in_r2scan": {"lattice_angstrom": [[0.0, 5.808, 0.0], [-9.115, 0.0, 0.0], [2.616, 2.637, 38.948]], "species": ["Si", "Si", "Pt", "Pt", "Pt", "Si", "Pt", "Pt", "Pt", "Pt", "Pt", "Pt", "Pt", "Si", "Si", "Si", "Ga", "O", "O", "O", "O", "O", "Ga", "Ga", "O", "Ga", "Ga", "Ga", "O", "O", "O", "O", "O", "O", "Ga", "Ga", "Ga", "Ga", "Ga", "Ga", "O", "O", "O", "O", "O", "O", "O", "O", "O", "O", "O", "O", "Ga", "Ga", "Ga", "Ga", "Ga", "Ga", "O", "O", "O", "O", "O", "O", "Ga", "Ga", "Ga", "Ga", "Ga", "Ga", "O", "O", "O", "O", "O", "O", "O", "O", "O", "O", "O", "O", "Ga", "Ga", "Ga", "Ga", "Ga", "Ga", "O", "O", "O", "O", "O", "O", "Ga", "Ga", "Ga", "Ga", "Ga", "Ga", "O", "O", "O", "O", "O", "O", "O", "O", "O", "O", "O", "O", "Ga", "Ga", "Ga", "Ga", "Ga", "Ga", "O", "O", "O", "O", "O", "O", "Ga", "Ga", "Ga", "O", "O", "O", "O", "Ga", "Ga", "O", "Ga", "O", "Si", "Si", "Pt", "Pt", "Pt", "Pt", "Pt", "Pt", "Si", "Si", "Pt", "Pt", "Pt", "Pt", "Si", "Pt", "Pt", "Si", "Pt", "Pt", "Pt", "Pt", "Si", "Pt", "Pt", "Si", "Pt", "Pt", "Pt", "Pt", "Si", "Pt", "Pt"], "cartesian_positions_angstrom": [[-6.777, 1.006, -16.464], [-5.529, 4.04, -16.016], [-8.965, 1.844, -16.271], [-1.638, 4.051, -16.09], [-7.802, 4.579, -16.219], [-1.822, 0.608, -15.913], [-4.647, 1.89, -15.918], [-6.024, 0.026, -14.249], [-3.222, -0.065, -14.164], [-9.091, 3.269, -13.906], [-9.072, 0.269, -13.816], [-6.062, 2.984, -13.747], [-3.004, 2.936, -13.728], [-4.56, 1.38, -12.866], [-7.49, 4.64, -12.836], [-1.607, 4.679, -12.868], [-9.114, 1.879, -12.002], [-7.326, 4.61, -11.165], [-4.586, 1.33, -11.162], [-1.758, 4.592, -11.189], [-1.544, 1.691, -10.944], [-7.579, 1.702, -10.93], [-6.158, 2.983, -10.908], [-2.94, 2.995, -10.914], [-4.549, 4.037, -10.876], [-4.561, 5.642, -9.997], [-7.574, 0.182, -9.911], [-1.543, 0.168, -9.925], [-9.119, -0.002, -8.981], [-3.071, 0.055, -8.966], [-6.043, 0.06, -8.956], [-6.096, 2.896, -8.956], [-3.009, 2.892, -8.961], [0.002, 2.896, -8.864], [-4.552, 2.912, -7.925], [-7.629, 2.932, -7.878], [-1.48, 2.931, -7.877], [0.0, 5.726, -7.015], [-6.068, 5.74, -7.01], [-3.043, 5.741, -7.013], [-4.554, 4.517, -7.011], [-1.538, 4.539, -6.96], [-7.575, 4.54, -6.961], [-4.554, 1.348, -6.888], [-1.537, 1.327, -6.872], [-7.576, 1.328, -6.872], [-3.052, 0.16, -5.028], [0.001, 0.161, -5.03], [-6.06, 0.16, -5.028], [-3.038, 2.77, -4.931], [0.0, 2.77, -4.931], [-6.076, 2.77, -4.931], [-1.519, 1.561, -4.864], [-7.596, 1.561, -4.864], [-4.557, 1.561, -4.864], [-3.038, 4.38, -4.054], [0.0, 4.38, -4.054], [-6.076, 4.38, -4.054], [-1.519, 4.423, -3.02], [-7.596, 4.423, -3.02], [-4.557, 4.423, -3.02], [-1.519, 1.426, -2.931], [-7.596, 1.426, -2.931], [-4.557, 1.426, -2.931], [0.0, 1.469, -1.897], [-6.076, 1.469, -1.897], [-3.038, 1.469, -1.897], [-1.519, 4.288, -1.087], [-7.596, 4.288, -1.087], [-4.557, 4.288, -1.087], [0.0, 3.079, -1.02], [-6.076, 3.079, -1.02], [-3.038, 3.079, -1.02], [0.0, 5.69, -0.913], [-6.076, 5.69, -0.913], [-3.038, 5.69, -0.913], [-1.519, 4.504, 0.913], [-7.596, 4.504, 0.913], [-4.557, 4.504, 0.913], [-1.519, 1.308, 1.02], [-7.596, 1.308, 1.02], [-4.557, 1.308, 1.02], [0.0, 0.099, 1.087], [-6.076, 0.099, 1.087], [-3.038, 0.099, 1.087], [-1.519, 2.918, 1.897], [-7.596, 2.918, 1.897], [-4.557, 2.918, 1.897], [0.0, 2.961, 2.931], [-6.076, 2.961, 2.931], [-3.038, 2.961, 2.931], [0.0, 5.772, 3.02], [-6.076, 5.772, 3.02], [-3.038, 5.772, 3.02], [-7.596, 0.006, 4.054], [-4.557, 0.006, 4.054], [-1.519, 0.006, 4.054], [0.0, 2.826, 4.864], [-6.076, 2.826, 4.864], [-3.038, 2.826, 4.864], [-7.596, 1.616, 4.931], [-4.557, 1.616, 4.931], [-1.519, 1.616, 4.931], [-7.595, 4.229, 5.035], [-4.552, 4.224, 5.026], [-1.518, 4.229, 5.038], [-9.107, 3.06, 6.88], [-6.07, 3.047, 6.869], [-3.047, 3.038, 6.885], [-6.068, 5.683, 6.946], [-3.042, 5.669, 6.965], [-9.107, 5.699, 6.983], [-4.562, 4.46, 6.996], [-1.504, 4.474, 7.011], [-7.594, 4.478, 7.016], [-3.036, 1.449, 7.897], [-6.076, 1.464, 7.881], [-9.103, 1.487, 7.928], [-1.506, 4.383, 8.928], [-4.578, 4.304, 8.922], [-1.529, 1.51, 8.942], [-7.574, 4.415, 8.944], [-7.564, 1.527, 8.948], [-4.565, 1.404, 8.962], [-3.035, 4.195, 9.866], [-6.077, 4.314, 9.953], [-9.103, 4.516, 9.962], [-9.091, 0.306, 10.813], [-3.023, 2.678, 10.874], [-6.094, 2.742, 10.912], [-9.104, 2.961, 10.924], [-1.383, 1.659, 10.966], [-4.577, 1.579, 10.919], [-3.14, 5.671, 11.001], [-7.705, 1.645, 10.989], [-5.976, 5.769, 11.139], [-2.967, 5.75, 12.648], [-6.084, 5.698, 12.881], [-1.331, 1.198, 13.497], [-6.429, 3.414, 13.442], [-4.45, 1.475, 13.625], [-7.812, 1.195, 13.575], [-9.005, 4.491, 14.043], [-4.027, 4.418, 14.158], [-1.919, 3.306, 14.355], [-7.451, 3.451, 15.539], [-1.777, 5.232, 15.985], [-0.351, 2.16, 15.885], [-7.658, 5.859, 16.082], [-3.378, 2.612, 16.137], [-3.942, 0.356, 15.982], [-5.464, 4.39, 16.574], [-7.121, 2.311, 17.626], [-0.174, 0.294, 17.707], [-2.098, 1.579, 18.278], [-4.803, 0.925, 18.149], [-0.28, 3.756, 18.152], [-3.081, 4.506, 18.277], [-5.128, 3.277, 18.656], [-7.079, 5.104, 18.806], [-8.801, 1.356, 19.77], [-1.686, 3.449, 19.972], [-3.729, 2.246, 20.507], [-6.546, 2.759, 20.498], [-2.095, 5.781, 20.561], [-4.714, 5.023, 20.494], [-6.802, 0.405, 20.908], [-8.815, 4.43, 21.058], [-1.234, 2.162, 21.944]]}}, {"contact_face": "(011)", "contact_strains_percent": [2.7, -2.9], "area_angstrom2": 52.9, "formula": "Ga48O72Pt42Si16", "electron_barrier_eV": 0.9, "hole_barrier_eV": 3.28, "interface_energy_J_per_m2": 1.39, "rough_electron_barriers_at_the_semiconductors_upper_and_lower_faces_from_the_field_in_its_middle_eV": [1.07, 0.74], "k_mesh": [6, 4, 1], "largest_force_eV_per_angstrom": 0.174, "relaxation_settled": true, "thickest_mixed_layer_angstrom": 0.0, "contact_atoms": 58, "contact_atoms_over_3.6_angstrom_from_the_semiconductors": 40, "structure_from_the_learned_potential": {"lattice_angstrom": [[0.0, 5.808, 0.0], [-9.115, 0.0, 0.0], [0.61, 0.83, 41.493]], "species": ["Pt", "Pt", "Pt", "Pt", "Si", "Si", "Pt", "Pt", "Si", "Pt", "Pt", "Pt", "Pt", "Pt", "Pt", "Si", "Si", "O", "Ga", "O", "Ga", "O", "O", "Ga", "O", "O", "Ga", "Ga", "Ga", "O", "O", "O", "O", "O", "O", "Ga", "Ga", "Ga", "Ga", "Ga", "Ga", "O", "O", "O", "O", "O", "O", "O", "O", "O", "O", "O", "O", "Ga", "Ga", "Ga", "Ga", "Ga", "Ga", "O", "O", "O", "O", "O", "O", "Ga", "Ga", "Ga", "Ga", "Ga", "Ga", "O", "O", "O", "O", "O", "O", "O", "O", "O", "O", "O", "O", "Ga", "Ga", "Ga", "Ga", "Ga", "Ga", "O", "O", "O", "O", "O", "O", "Ga", "Ga", "Ga", "Ga", "Ga", "Ga", "O", "O", "O", "O", "O", "O", "O", "O", "O", "O", "O", "O", "Ga", "Ga", "Ga", "Ga", "Ga", "Ga", "O", "O", "O", "O", "O", "O", "Ga", "Ga", "Ga", "Ga", "O", "Ga", "O", "O", "O", "O", "O", "Ga", "Si", "Si", "Pt", "Pt", "Pt", "Pt", "Pt", "Si", "Pt", "Pt", "Pt", "Pt", "Pt", "Si", "Si", "Pt", "Pt", "Pt", "Pt", "Si", "Si", "Pt", "Pt", "Pt", "Pt", "Pt", "Pt", "Pt", "Pt", "Si", "Si", "Pt", "Pt", "Pt", "Pt", "Si", "Si", "Pt", "Pt", "Pt", "Pt"], "cartesian_positions_angstrom": [[-6.669, 5.169, -16.43], [-2.076, 2.27, -16.224], [-4.662, 1.195, -16.273], [-0.08, 0.44, -16.209], [-6.343, 2.773, -16.144], [-1.851, 4.651, -15.935], [-4.246, 4.049, -15.772], [-8.633, 3.26, -15.629], [-7.75, 5.178, -14.25], [-3.186, 0.326, -14.186], [-0.859, 4.85, -13.681], [-5.856, 0.604, -13.698], [-6.225, 3.352, -13.66], [-2.879, 3.006, -13.608], [-8.426, 1.599, -13.523], [-4.441, 4.653, -12.866], [-1.486, 1.282, -12.842], [-4.347, 4.616, -11.156], [-6.228, 2.805, -11.061], [-1.512, 1.37, -11.104], [-3.039, 2.986, -10.994], [-4.581, 1.81, -10.953], [-7.642, 4.18, -10.933], [-9.056, 2.916, -10.692], [-7.708, 1.556, -10.963], [-1.422, 4.081, -10.879], [-7.591, 5.766, -10.014], [-4.533, 0.262, -9.976], [-1.501, 5.663, -9.943], [-6.061, 0.056, -9.021], [-6.098, 2.925, -9.018], [-3.034, 2.926, -9.008], [-9.099, 0.019, -8.968], [-3.019, 0.09, -8.983], [-0.016, 2.823, -8.828], [-4.576, 2.939, -7.959], [-7.553, 2.909, -7.86], [-1.574, 2.906, -7.842], [-6.066, 5.747, -7.04], [-9.107, 5.726, -7.023], [-3.05, 5.748, -7.021], [-1.535, 4.535, -7.017], [-7.577, 4.528, -7.009], [-4.556, 4.528, -7.039], [-4.559, 1.363, -6.94], [-7.574, 1.328, -6.891], [-1.537, 1.329, -6.88], [-3.053, 0.152, -5.064], [0.0, 0.147, -5.07], [-6.062, 0.151, -5.07], [-3.038, 2.77, -4.931], [0.0, 2.77, -4.931], [-6.076, 2.77, -4.931], [-1.519, 1.561, -4.864], [-7.596, 1.561, -4.864], [-4.557, 1.561, -4.864], [-3.038, 4.38, -4.054], [0.0, 4.38, -4.054], [-6.076, 4.38, -4.054], [-1.519, 4.423, -3.02], [-7.596, 4.423, -3.02], [-4.557, 4.423, -3.02], [-1.519, 1.426, -2.931], [-7.596, 1.426, -2.931], [-4.557, 1.426, -2.931], [0.0, 1.469, -1.897], [-6.076, 1.469, -1.897], [-3.038, 1.469, -1.897], [-1.519, 4.288, -1.087], [-7.596, 4.288, -1.087], [-4.557, 4.288, -1.087], [0.0, 3.079, -1.02], [-6.076, 3.079, -1.02], [-3.038, 3.079, -1.02], [0.0, 5.69, -0.913], [-6.076, 5.69, -0.913], [-3.038, 5.69, -0.913], [-1.519, 4.504, 0.913], [-7.596, 4.504, 0.913], [-4.557, 4.504, 0.913], [-1.519, 1.308, 1.02], [-7.596, 1.308, 1.02], [-4.557, 1.308, 1.02], [0.0, 0.099, 1.087], [-6.076, 0.099, 1.087], [-3.038, 0.099, 1.087], [-1.519, 2.918, 1.897], [-7.596, 2.918, 1.897], [-4.557, 2.918, 1.897], [0.0, 2.961, 2.931], [-6.076, 2.961, 2.931], [-3.038, 2.961, 2.931], [0.0, 5.772, 3.02], [-6.076, 5.772, 3.02], [-3.038, 5.772, 3.02], [-7.596, 0.006, 4.054], [-4.557, 0.006, 4.054], [-1.519, 0.006, 4.054], [0.0, 2.826, 4.864], [-6.076, 2.826, 4.864], [-3.038, 2.826, 4.864], [-7.596, 1.616, 4.931], [-4.557, 1.616, 4.931], [-1.519, 1.616, 4.931], [-7.6, 4.232, 5.052], [-4.563, 4.23, 5.049], [-1.509, 4.228, 5.047], [-3.03, 3.054, 6.886], [0.002, 3.042, 6.89], [-6.087, 3.059, 6.898], [-3.034, 5.638, 6.966], [-0.001, 5.65, 6.983], [-6.083, 5.648, 7.01], [-4.56, 4.451, 7.027], [-7.596, 4.449, 7.031], [-1.521, 4.444, 7.024], [-3.104, 1.443, 7.841], [-9.105, 1.453, 7.84], [-6.021, 1.464, 7.889], [-1.542, 1.449, 8.871], [-4.544, 1.514, 8.901], [-7.587, 1.474, 8.911], [-7.63, 4.356, 9.01], [-1.498, 4.331, 9.001], [-4.542, 4.415, 9.053], [-6.1, 4.338, 9.973], [-3.005, 4.216, 9.988], [-0.008, 4.421, 10.087], [-1.476, 1.465, 10.739], [-6.127, 2.769, 10.965], [-7.65, 1.551, 10.811], [-0.012, 0.243, 10.991], [-0.038, 2.795, 11.009], [-2.966, 2.668, 11.044], [-6.344, 5.755, 11.221], [-2.744, 5.573, 11.303], [-4.594, 2.44, 12.003], [-6.168, 5.731, 12.884], [-2.953, 5.304, 12.942], [-7.021, 1.891, 13.821], [-4.986, 4.038, 13.91], [-4.313, 1.089, 13.973], [-2.313, 3.261, 13.988], [-7.957, 4.99, 14.193], [-0.13, 2.375, 14.27], [-1.298, 6.058, 14.386], [-3.313, 5.944, 16.323], [-7.907, 3.082, 16.171], [-5.824, 1.279, 16.41], [-1.32, 2.092, 16.487], [-3.098, 3.647, 16.203], [-7.521, 5.445, 16.463], [-5.429, 4.18, 16.852], [-0.798, 4.926, 16.979], [-3.64, 2.243, 18.134], [-8.205, 1.213, 18.163], [-1.486, 0.759, 18.656], [-6.03, 2.569, 18.591], [-7.747, 4.182, 18.788], [-3.187, 4.963, 18.892], [-5.709, 6.058, 19.044], [-1.154, 3.096, 19.104], [-4.706, 3.171, 20.546], [-0.15, 5.972, 20.6], [-7.199, 1.999, 20.827], [-2.633, 1.35, 20.861], [-4.364, 5.509, 20.958], [-8.91, 3.65, 21.001], [-6.801, 4.958, 21.428], [-2.205, 4.182, 21.494], [-0.447, 2.06, 22.676], [-4.996, 1.294, 22.618], [-7.425, 0.71, 23.134], [-2.792, 2.633, 23.234], [-4.574, 4.233, 23.142], [-0.028, 4.888, 23.34], [-2.498, 6.101, 23.536], [-7.072, 3.034, 23.469]]}, "structure_relaxed_in_r2scan": {"lattice_angstrom": [[0.0, 5.808, 0.0], [-9.115, 0.0, 0.0], [0.777, 0.92, 41.568]], "species": ["Pt", "Pt", "Pt", "Pt", "Si", "Si", "Pt", "Pt", "Si", "Pt", "Pt", "Pt", "Pt", "Pt", "Pt", "Si", "Si", "O", "Ga", "O", "Ga", "O", "O", "Ga", "O", "O", "Ga", "Ga", "Ga", "O", "O", "O", "O", "O", "O", "Ga", "Ga", "Ga", "Ga", "Ga", "Ga", "O", "O", "O", "O", "O", "O", "O", "O", "O", "O", "O", "O", "Ga", "Ga", "Ga", "Ga", "Ga", "Ga", "O", "O", "O", "O", "O", "O", "Ga", "Ga", "Ga", "Ga", "Ga", "Ga", "O", "O", "O", "O", "O", "O", "O", "O", "O", "O", "O", "O", "Ga", "Ga", "Ga", "Ga", "Ga", "Ga", "O", "O", "O", "O", "O", "O", "Ga", "Ga", "Ga", "Ga", "Ga", "Ga", "O", "O", "O", "O", "O", "O", "O", "O", "O", "O", "O", "O", "Ga", "Ga", "Ga", "Ga", "Ga", "Ga", "O", "O", "O", "O", "O", "O", "Ga", "Ga", "Ga", "Ga", "O", "Ga", "O", "O", "O", "O", "O", "Ga", "Si", "Si", "Pt", "Pt", "Pt", "Pt", "Pt", "Si", "Pt", "Pt", "Pt", "Pt", "Pt", "Si", "Si", "Pt", "Pt", "Pt", "Pt", "Si", "Si", "Pt", "Pt", "Pt", "Pt", "Pt", "Pt", "Pt", "Pt", "Si", "Si", "Pt", "Pt", "Pt", "Pt", "Si", "Si", "Pt", "Pt", "Pt", "Pt"], "cartesian_positions_angstrom": [[-6.719, 5.252, -16.413], [-2.125, 2.341, -16.282], [-4.718, 1.232, -16.326], [-0.16, 0.492, -16.314], [-6.397, 2.862, -16.254], [-1.922, 4.733, -15.994], [-4.287, 4.064, -15.85], [-8.699, 3.36, -15.735], [-7.703, 5.06, -14.175], [-3.207, 0.367, -14.253], [-0.866, 4.901, -13.735], [-5.891, 0.612, -13.668], [-6.117, 3.298, -13.726], [-2.864, 3.05, -13.62], [-8.486, 1.54, -13.754], [-4.426, 4.711, -12.885], [-1.502, 1.272, -12.861], [-4.246, 4.73, -11.199], [-6.297, 2.749, -11.302], [-1.478, 1.349, -11.143], [-3.064, 3.05, -11.014], [-4.6, 1.894, -10.92], [-7.645, 4.156, -10.908], [-9.044, 2.908, -10.605], [-7.738, 1.552, -10.923], [-1.416, 4.047, -10.831], [-7.58, 5.752, -10.01], [-4.528, 0.327, -9.977], [-1.495, 5.666, -9.957], [-6.044, 0.037, -9.011], [-6.109, 2.916, -8.942], [-3.032, 2.955, -8.982], [-9.097, 0.001, -8.957], [-3.01, 0.112, -8.981], [-0.027, 2.822, -8.757], [-4.588, 2.955, -7.96], [-7.542, 2.914, -7.831], [-1.594, 2.923, -7.817], [-6.059, 5.746, -7.044], [-9.106, 5.729, -7.023], [-3.048, 5.76, -7.026], [-1.538, 4.545, -6.967], [-7.578, 4.538, -6.962], [-4.545, 4.537, -6.998], [-4.548, 1.364, -6.904], [-7.581, 1.316, -6.854], [-1.54, 1.333, -6.851], [-3.05, 0.161, -5.035], [-0.006, 0.157, -5.04], [-6.06, 0.159, -5.04], [-3.038, 2.77, -4.931], [0.0, 2.77, -4.931], [-6.076, 2.77, -4.931], [-1.519, 1.561, -4.864], [-7.596, 1.561, -4.864], [-4.557, 1.561, -4.864], [-3.038, 4.38, -4.054], [0.0, 4.38, -4.054], [-6.076, 4.38, -4.054], [-1.519, 4.423, -3.02], [-7.596, 4.423, -3.02], [-4.557, 4.423, -3.02], [-1.519, 1.426, -2.931], [-7.596, 1.426, -2.931], [-4.557, 1.426, -2.931], [0.0, 1.469, -1.897], [-6.076, 1.469, -1.897], [-3.038, 1.469, -1.897], [-1.519, 4.288, -1.087], [-7.596, 4.288, -1.087], [-4.557, 4.288, -1.087], [0.0, 3.079, -1.02], [-6.076, 3.079, -1.02], [-3.038, 3.079, -1.02], [0.0, 5.69, -0.913], [-6.076, 5.69, -0.913], [-3.038, 5.69, -0.913], [-1.519, 4.504, 0.913], [-7.596, 4.504, 0.913], [-4.557, 4.504, 0.913], [-1.519, 1.308, 1.02], [-7.596, 1.308, 1.02], [-4.557, 1.308, 1.02], [0.0, 0.099, 1.087], [-6.076, 0.099, 1.087], [-3.038, 0.099, 1.087], [-1.519, 2.918, 1.897], [-7.596, 2.918, 1.897], [-4.557, 2.918, 1.897], [0.0, 2.961, 2.931], [-6.076, 2.961, 2.931], [-3.038, 2.961, 2.931], [0.0, 5.772, 3.02], [-6.076, 5.772, 3.02], [-3.038, 5.772, 3.02], [-7.596, 0.006, 4.054], [-4.557, 0.006, 4.054], [-1.519, 0.006, 4.054], [0.0, 2.826, 4.864], [-6.076, 2.826, 4.864], [-3.038, 2.826, 4.864], [-7.596, 1.616, 4.931], [-4.557, 1.616, 4.931], [-1.519, 1.616, 4.931], [-7.601, 4.223, 5.029], [-4.566, 4.222, 5.029], [-1.513, 4.22, 5.024], [-3.04, 3.056, 6.866], [-0.002, 3.039, 6.872], [-6.088, 3.058, 6.88], [-3.039, 5.635, 6.937], [-0.005, 5.648, 6.954], [-6.092, 5.651, 6.976], [-4.569, 4.454, 7.033], [-7.599, 4.446, 7.032], [-1.524, 4.442, 7.022], [-3.106, 1.438, 7.829], [-9.11, 1.445, 7.836], [-6.034, 1.458, 7.887], [-1.548, 1.443, 8.843], [-4.549, 1.5, 8.874], [-7.595, 1.463, 8.892], [-7.63, 4.355, 8.988], [-1.503, 4.327, 8.972], [-4.558, 4.405, 9.04], [-6.114, 4.322, 9.986], [-3.009, 4.215, 9.971], [-0.014, 4.407, 10.071], [-1.482, 1.462, 10.721], [-6.128, 2.72, 10.909], [-7.659, 1.527, 10.808], [-0.026, 0.239, 10.937], [-0.04, 2.778, 10.962], [-2.967, 2.651, 10.987], [-6.394, 5.724, 11.233], [-2.748, 5.58, 11.262], [-4.591, 2.417, 11.961], [-6.202, 5.681, 12.904], [-2.96, 5.319, 12.901], [-6.974, 1.875, 13.836], [-4.863, 4.036, 13.809], [-4.306, 1.108, 13.945], [-2.163, 3.381, 14.027], [-8.05, 5.02, 14.198], [-0.01, 2.501, 14.306], [-1.348, 6.222, 14.328], [-3.239, 6.085, 16.348], [-7.774, 3.194, 16.24], [-5.704, 1.378, 16.421], [-1.164, 2.19, 16.49], [-2.907, 3.801, 16.257], [-7.378, 5.544, 16.399], [-5.295, 4.272, 16.818], [-0.7, 5.042, 16.986], [-3.507, 2.362, 18.146], [-8.072, 1.258, 18.163], [-1.352, 0.872, 18.655], [-5.913, 2.662, 18.559], [-7.625, 4.269, 18.827], [-3.055, 5.088, 18.89], [-5.574, 6.144, 19.063], [-1.026, 3.2, 19.11], [-4.612, 3.274, 20.526], [-0.049, 6.104, 20.61], [-7.083, 2.121, 20.795], [-2.522, 1.448, 20.844], [-4.24, 5.607, 20.986], [-8.781, 3.782, 21.018], [-6.696, 5.139, 21.436], [-2.103, 4.258, 21.478], [-0.348, 2.197, 22.678], [-4.922, 1.4, 22.636], [-7.289, 0.84, 23.199], [-2.653, 2.757, 23.288], [-4.476, 4.286, 23.124], [0.056, 5.063, 23.313], [-2.433, 6.217, 23.514], [-6.993, 3.178, 23.455]]}}], "notes_on_the_results": {"notes": ["the search could add or remove atoms at the chemical potentials given, as if from a reservoir, and the interface energy includes what that gained; had the two crystals been their only source, with pure elements left over, the same cells would give 1.77 J/m², or less if those elements reacted in turn", "the valence edge is the highest level on the k-mesh, without spin–orbit coupling, so the gap and the hole barrier may be a little over this method's converged values"]}, "run_times": ["structure search with the learned potential PET-MAD, 2 runs (169 to 178 atoms): 1,049 to 1,307 s each on 16 vCPUs (AMD EPYC).", "r²SCAN relaxation, 2 runs (169 to 178 atoms): 277 to 399 s each on 16 vCPUs (AMD EPYC, Intel Xeon).", "r²SCAN single point (169 atoms): 1,052 s on 16 vCPUs (AMD EPYC).", "r²SCAN single point (178 atoms): 621 s on 16 vCPUs (Intel Xeon)."]}